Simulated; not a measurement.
{"formula": "BaAlPaO5", "space_group": "C2/c", "property": "effective masses", "method": {"name": "r²SCAN without spin–orbit coupling or phonons, as the bare bands' conductivity masses, averaged over each edge's carriers at 300 K", "program": "The DFT code and BoltzTraP2 26.3.1"}, "notes": ["A carrier's mass is the harmonic mean over directions.", "The distance to the next band is the least at one k-point, among the states within 0.1 eV of the edge.", "A density-of-states mass gives the effective density of states at 300 K, and can lie under the conductivity mass where a band isn't parabolic.", "Values are capped at 50 mₑ. A heavier mass is only rough, and the interpolation's noise can make it far too light.", "In reality an actinide's 5f bands are much changed by spin–orbit coupling and by correlation, which are left out, so the figures for any edge that is made of them are only a rough guide.", "Coordinates of k are in the reciprocal axes of the conventional cell.", "The remaining notes are on the crystal's structure and ground state.", "Few compounds of Pa have been made, so a missing competing phase is likelier than usual.", "Where empty 5f levels set the gap, that in r²SCAN can be far narrower than a hybrid functional's, and we haven't tested it against measurement.", "With spin–orbit coupling a gap in r²SCAN is usually too narrow, so it needn't be nearer the real one than the gap without."], "caution": "Some of these results are doubtful; see the notes after them.", "values": {"electron_mass_mₑ": 31, "electron_masses_by_direction_mₑ": {"at 6° from c": 18, "at 6° from the normal to the bc plane": 32, "along b": "over 50"}, "electron_density_of_states_mass_mₑ": 20, "effective_density_of_conduction_states_at_300_K_per_cm3": 2.3e+21, "conduction_bottom_at": "zone-boundary point k = (0.5, 0.5, 0)", "distance_to_the_next_conduction_band_eV": 0.0, "hole_mass_mₑ": 3.6, "hole_masses_by_direction_mₑ": {"at 6° from c": 1.5, "at 6° from the normal to the bc plane": 12, "along b": 13}, "hole_density_of_states_mass_mₑ": 5.5, "effective_density_of_valence_states_at_300_K_per_cm3": 3.2e+20, "valence_top_at": "Γ", "distance_to_the_next_valence_band_eV": 0.11}, "structure": {"cell": {"a": 7.257, "b": 9.788, "c": 7.955, "beta": 113.18}, "sites": [["Ba", "4e", 0, 0.3387, 0.25], ["Al", "4e", 0, 0.6868, 0.25], ["Pa", "4a", 0, 0, 0], ["O", "4e", 0, 0.0758, 0.25], ["O", "8f", 0.092, 0.2062, 0.6174], ["O", "8f", 0.1879, 0.427, 0.8966]], "relaxed_in": "r²SCAN", "starting_structure": "a calculated one from the Alexandria database"}, "ground_state": {"method": "r²SCAN", "program": "dft", "energy_above_hull_meV_per_atom": 63, "magnetic_order": "none"}, "notes_on_the_results": {"notes": ["Electrons, whose edge lies at the zone-boundary point k = (0.5, 0.5, 0): 17.5 mₑ at 6° from c, 31.5 at 6° from the normal to the bc plane and 120 along b, with a harmonic mean of 30.7. Their density-of-states mass, with all bands and valleys, is 20.4 mₑ. At the edge's own wavevector, the next band lies 0.12 eV higher. Among the states within 0.1 eV of the edge, that vertical distance falls to zero."], "on_the_method": {"known_error": "We have no test on bands as narrow as its electrons' and holes', whose masses depend strongly on the functional, and whose real carriers often hop as small polarons."}}, "run_times": {"this_property": ["r²SCAN single point with band energies, 5 runs (16 atoms, 45 k-points): from 9 s (bands at 267 k-points) to 33 s (bands at 320 k-points) on 16 vCPUs, summing to 84 s.", "BoltzTraP2, band interpolation and Boltzmann transport (16 atoms, 9 bands, 602 irreducible k-points): 7 s on 4 vCPUs (AMD EPYC).", "Together these used 23 vCPU-minutes."]}}